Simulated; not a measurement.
{"formula": "Ba2MnZrSe5", "space_group": "Cmc2_1", "property": "effective masses", "method": {"name": "r²SCAN+rVV10 without spin–orbit coupling or phonons, as the bare bands' conductivity masses, averaged over each edge's carriers at 300 K", "program": "The DFT code and BoltzTraP2 26.3.1", "known_error": "We have no test on magnets or on bands as narrow as its holes', whose masses depend strongly on the functional, and whose real carriers often hop as small polarons."}, "notes": ["A carrier's mass is the harmonic mean over directions.", "The distance to the next band is the least at one k-point, among the states within 0.1 eV of the edge.", "The masses are averaged over magnetic domains.", "The moments are held in their order, which a real crystal may have lost at 300 K. Another order, even of nearly the same energy, can halve or double a heavy mass.", "The remaining notes are on the crystal's structure and ground state.", "Without a U, the gap in r²SCAN+rVV10 of a compound with moments on an open d shell can be several times too narrow.", "r²SCAN+rVV10 can choose the wrong magnetic order, or give one to a crystal that really has none."], "caution": "Some of these results are doubtful; see the notes after them.", "values": {"electron_mass_mₑ": 0.59, "electron_masses_by_direction_mₑ": {"along a": 0.25, "along c": 1.1, "along b": 6.0}, "electron_density_of_states_mass_mₑ": 0.98, "effective_density_of_conduction_states_at_300_K_per_cm3": 2.4e+19, "distance_to_the_next_conduction_band_of_its_spin_eV": 0.17, "hole_mass_mₑ": 3.8, "hole_masses_by_direction_mₑ": {"along c": 2.4, "along b": 3.3, "along a": 13}, "hole_density_of_states_mass_mₑ": 4.3, "effective_density_of_valence_states_at_300_K_per_cm3": 2.2e+20, "distance_to_the_next_valence_band_of_its_spin_eV": 0.0}, "structure": {"cell": {"a": 4.17, "b": 18.48, "c": 13.121}, "sites": [["Ba", "4a", 0, 0.1116, 0], ["Ba", "4a", 0, 0.127, 0.374], ["Mn", "4a", 0, 0.4389, 0.2429], ["Zr", "4a", 0, 0.2073, 0.6682], ["Se", "4a", 0, 0.0603, 0.6372], ["Se", "4a", 0, 0.2873, 0.0334], ["Se", "4a", 0, 0.3059, 0.3102], ["Se", "4a", 0, 0.3483, 0.6835], ["Se", "4a", 0, 0.5007, 0.4077]], "relaxed_in": "r²SCAN+rVV10", "starting_structure": "a calculated one from the Alexandria database"}, "ground_state": {"method": "r²SCAN+rVV10", "program": "dft", "energy_above_hull_meV_per_atom": 27, "magnetic_order": "antiferromagnetic"}, "notes_on_the_results": {"notes": ["The gap of these bands, 0.79 eV, is well under HSE06's, 1.32, so a light band's mass is probably too light.", "The magnetic cell is twice as large as the crystal's primitive cell. That folds the bands, so the next band can be the same one, brought from another wavevector."]}, "run_times": {"this_property": ["r²SCAN+rVV10 single point with band energies, 9 runs (36 atoms, 40 k-points, spin-polarised): from 78 s (bands at 1 k-point) to 9.9 min (bands at 256 k-points) on 16 vCPUs (AMD EPYC), summing to 63 min.", "BoltzTraP2, band interpolation and Boltzmann transport (36 atoms, 16 bands, 554 irreducible k-points): 13 s on 4 vCPUs (Intel Xeon).", "Together these used 17 vCPU-hours."]}}